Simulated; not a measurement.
{"formula": "KHg2InF8", "space_group": "P-1", "property": "refractive index and optical absorption", "method": {"name": "r²SCAN by independent particles, moved to HSE06's gap, without excitons, local fields, phonons or spin–orbit coupling", "program": "dft", "known_error": "In our tests on 54 crystals with direct gaps over 1.2 eV, it missed the refractive index measured below the gap by 3% on average, while Abbe numbers were about a quarter too high, and absorption near the edge was often only half the measured."}, "notes": ["If p, d or f levels of Hg form a band edge, spin–orbit coupling mixes them, which can brighten a weak or forbidden transition, though not one that parity forbids, and can shrink the spread between polarisations.", "The onsets share the error of HSE06's gap. In our tests on 31 oxides and halides of Zn, Cd, Ga, In, Ge, Sn or Sb, HSE06's gap was nearly always narrower than the measured one, by 0.55 eV on average.", "The remaining notes are on the crystal's structure and ground state.", "The gap of a halide in r²SCAN is typically 25 to 35% too narrow, by our tests."], "caution": "Some of these results are doubtful; see the notes after them.", "structure": {"cell": {"a": 4.257, "b": 5.514, "c": 7.699, "alpha": 93.95, "beta": 89.15, "gamma": 94.69}, "sites": [["K", "1a", 0, 0, 0], ["Hg", "2i", 0.4914, 0.4872, 0.7484], ["In", "1b", 0, 0, 0.5], ["F", "2i", 0.0537, 0.7593, 0.2794], ["F", "2i", 0.0368, 0.7513, 0.6866], ["F", "2i", 0.4489, 0.2264, 0.5216], ["F", "2i", 0.5168, 0.2683, 0.0318]], "relaxed_in": "r²SCAN", "starting_structure": "a calculated one from the Alexandria database"}, "values": {"refractive_index_at_long_wavelengths": 1.61, "electronic_permittivity": 2.6, "refractive_index_at_589_nm": 1.63, "refractive_index_at_589_nm_by_polarisation": {"at 47° from a": 1.6, "at 43° from a": 1.61, "at 40° from c": 1.68}, "birefringence_at_long_wavelengths": 0.073, "birefringence_at_589_nm": 0.078, "abbe_number": 42, "onset_of_direct_absorption_at_1_per_μm_eV": 4.43, "onset_above_band_gap_eV": 0.54, "onset_of_direct_absorption_at_10_per_μm_eV": 5.57, "direct_absorption_at_589_nm_per_μm": 0, "efficiency_of_an_ideal_solar_cell_0.5_μm_thick_by_direct_absorption_percent": 0.0}, "ground_state": {"method": "r²SCAN", "program": "dft", "energy_above_hull_meV_per_atom": 47, "magnetic_order": "none"}, "notes_on_the_results": {"notes": ["Every transition is moved up by 1.28 eV, which makes the least direct gap 4.11 eV, as in HSE06. The band gap in HSE06 is 3.89 eV, and without phonons nothing is absorbed between the two.", "The transition across r²SCAN's least direct gap, at Γ, is forbidden or nearly so: its Kane energy 2|p|²/m is under 0.01 eV. The first transition at that point whose mean Kane energy is 1 eV or more lies 1.14 eV higher.", "Direct absorption that is under 1 per μm, but can still matter in a thick piece, begins at the least direct gap of 4.11 eV.", "Some polarisation reaches 1 per μm at 4.30 eV, and at 4.95 eV all of them do, a spread of 0.65 eV. The first polarisation lies at 18° from a and the last at 44° from c, 88° apart.", "Up to 11 eV, the mean ε₂, smoothed by 0.1 eV, has a peak of 1.8 at 8.2 eV.", "Spin–orbit coupling, which is left out, narrows the least direct gap by 0.10 eV, and may move the onsets by as much."]}, "run_times": {"this_property": ["HSE06 single point (12 atoms, 64 k-points): 18 s on 16 vCPUs (Intel Xeon).", "r²SCAN single point with independent-particle optics (12 atoms, 100 k-points, 50-point k-mesh for the optics, 98 bands, k·p interpolation between the k-points): 71 s on 4 vCPUs (Intel Xeon).", "r²SCAN single point with independent-particle optics (12 atoms, 100 k-points, 1 k-point for the optics, 20 empty bands): 38 s on 4 vCPUs (Intel Xeon).", "Together these used 12 vCPU-minutes."]}}